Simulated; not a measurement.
{"material": "amorphous Ge₁₆Sb₇Se₇₀Te₇", "family": "selector and phase-change alloys", "design": {"base": "Se", "second": "Te", "second_percent": 7, "third": "Sb", "third_percent": 7, "fourth": "Ge", "fourth_percent": 16}, "nominal_atomic_percent": {"Ge": 16.0, "Sb": 7.0, "Se": 70.0, "Te": 7.0}, "method": "One cell of this glass, which learned potentials quenched from the melt and DFT then relaxed. One cell's values scatter about the glass's. The melts were cooled under a load, which was chosen to bring six trial glasses near their measured densities. So fast a quench leaves more disorder than a real glass has, and the composition may really crystallise or unmix. VASP then calculated the cells in r²SCAN+rVV10 at one k-point, without spin. A cell counts as relaxed if no force is over 0.15 eV/Å. A learned potential proposes how the ions follow a strain or a field, and directions in which it slides are pinned. That can leave one cell's modulus a fifth too high. The moduli are Voigt's averages, an upper bound. Neighbours are counted within 0.4 Å of the sum of their covalent radii but not across four-membered rings, and their means are over the atoms. The mean bond length averages each kind of bond's median. The formation energy is from the elements' crystals and molecules, whose runs had their own cutoff and k-meshes, with no correction. The electrons' responses are plain r²SCAN's. The spectrum is of independent electrons on a finer mesh, with the empty bands raised by HSE06's shift. Tauc's line is fitted where α is 100,000 to 400,000 per cm. The index is at 1550 nm, from that spectrum alone. The index leaves out the defects' absorption, below the Tauc gap or under 0.25 eV in r²SCAN. A nearly gapless cell's index can be a fifth from the others'.", "check_against_measurements": {"summary": "Against measurements on chalcogenide films and glasses, this method's mean error, and its root-mean-square error in a change, were: density 3% low and 4% (32 cases, and 1 with no value); Young's modulus 14% low and 20% (32 cases); index 7% high and 11% (18 cases); dielectric constant κ 4% high and 24% (8 cases, and 2 with no value); Tauc gap 22% low and 29% (27 cases). Over amorphous materials of all sorts, they were 1% high and 2% for 50 bond lengths, and 1% high and 13% for 53 coordination numbers. Between like materials the Tauc gap did no better than predicting no change. There were too few cases to judge dielectric constant κ. No formation energy or thermal conductivity was compared.", "properties": {"density": {"bar": "met", "least_change_taken_as_resolved": "10%"}, "Young's modulus": {"bar": "missed, with an error in a change of 20%, against a bar of 13% and 44% for predicting no change", "least_change_taken_as_resolved": "22%"}, "refractive index": {"bar": "missed, with an error in a change of 11%, against a bar of 3.5% and 22% for predicting no change", "least_change_taken_as_resolved": "13%"}, "mean bond length": {"bar": "missed, with an error in a change of 2.7% among films, against a bar of 2% and 22% for predicting no change", "least_change_taken_as_resolved": "4%"}, "mean coordination number": {"bar": "missed, with an error in a change of 13% (15% among films), against a bar of 10% and 69% for predicting no change", "least_change_taken_as_resolved": "17%"}}, "failed": {"Tauc gap, between like materials": "an error in a change of 29%, against a bar of 9% and 24% for predicting no change"}}, "atoms_in_the_cell": {"Ge": 16, "Sb": 8, "Se": 71, "Te": 7}, "density_g_per_cm3": 4.495, "youngs_modulus_gpa": 16.175, "mean_coordination": 2.451, "mean_bond_length_angstrom": 2.458, "formation_energy_ev_per_atom": -0.103, "static_dielectric_constant": 12.533, "refractive_index": 2.779, "tauc_gap_ev": 1.382, "bulk_modulus_gpa": 12.565, "shear_modulus_gpa": 6.291, "electronic_dielectric_constant": 7.578, "hse06_gap_between_levels_at_gamma_ev": 1.506, "failures": [], "structure_from_the_learned_potential": {"cubic_cell_side_angstrom": 14.568, "positions_angstrom": {"Ge": [[7.767, 2.919, 3.028], [9.113, 11.587, 8.365], [12.332, 13.846, 0.823], [12.644, 12.759, 9.06], [7.269, 3.282, 14.138], [9.469, 5.749, 12.397], [0.209, 2.435, 8.996], [6.343, 9.789, 5.14], [9.008, 0.065, 13.522], [12.842, 6.098, 11.268], [7.254, 3.269, 10.602], [3.788, 12.537, 3.882], [6.417, 10.508, 10.209], [11.811, 7.467, 6.133], [4.001, 7.407, 7.243], [3.532, 11.313, 12.396]], "Sb": [[9.769, 11.496, 0.214], [1.264, 5.079, 3.107], [7.852, 0.586, 5.404], [2.344, 7.835, 0.729], [6.548, 9.172, 13.759], [10.339, 4.215, 4.888], [12.951, 6.882, 0.294], [1.976, 14.062, 10.333]], "Se": [[4.08, 10.173, 10.362], [7.732, 10.289, 1.521], [13.625, 12.85, 6.888], [8.988, 0.89, 3.104], [7.068, 3.112, 5.278], [5.766, 2.825, 12.389], [11.203, 12.298, 2.246], [7.881, 14.4, 11.439], [1.309, 10.523, 12.816], [14.514, 12.466, 12.75], [11.431, 6.391, 9.396], [4.334, 0.136, 3.079], [4.641, 6.771, 9.492], [7.916, 5.547, 14.158], [12.516, 1.545, 1.571], [0.042, 13.33, 0.387], [12.541, 1.879, 9.543], [8.408, 5.321, 10.324], [4.309, 13.564, 7.163], [10.545, 8.204, 0.246], [11.895, 9.246, 4.6], [4.641, 7.043, 12.719], [4.098, 4.498, 9.391], [13.872, 10.954, 9.969], [11.232, 13.774, 13.245], [9.984, 0.822, 6.952], [7.356, 8.506, 9.329], [9.536, 9.389, 9.15], [8.748, 9.802, 5.449], [1.01, 9.316, 6.242], [7.386, 11.202, 12.223], [6.058, 7.959, 3.681], [13.352, 14.493, 10.539], [2.387, 7.672, 12.488], [4.676, 9.653, 6.832], [9.696, 6.404, 6.208], [1.631, 7.529, 7.587], [0.488, 5.467, 10.671], [2.141, 1.98, 0.474], [9.238, 4.736, 2.604], [12.356, 5.228, 3.567], [9.797, 8.116, 12.582], [9.412, 11.968, 6.029], [5.96, 2.984, 1.505], [13.526, 7.95, 12.575], [3.94, 13.629, 12.072], [11.796, 0.23, 5.555], [1.254, 5.431, 0.513], [12.628, 8.11, 8.276], [8.903, 1.588, 10.284], [2.419, 12.996, 5.824], [10.423, 12.956, 9.758], [4.916, 5.77, 5.808], [4.525, 10.647, 14.455], [13.385, 1.993, 5.642], [6.048, 11.999, 4.314], [13.517, 5.877, 5.506], [5.981, 3.343, 8.608], [3.209, 3.416, 3.578], [7.844, 13.291, 0.464], [4.818, 6.804, 0.526], [3.496, 0.678, 8.543], [14.001, 9.037, 1.195], [9.413, 2.28, 14.204], [0.221, 4.721, 8.484], [0.782, 1.406, 6.899], [11.559, 4.583, 12.612], [2.507, 7.354, 3.493], [0.233, 11.171, 3.81], [1.647, 2.053, 10.873], [6.875, 12.255, 8.679]], "Te": [[1.054, 11.613, 8.147], [3.636, 14.489, 0.602], [14.398, 8.535, 3.941], [2.322, 11.068, 2.327], [0.391, 1.687, 2.381], [8.292, 7.899, 2.368], [3.133, 3.942, 6.074]]}}, "structure_relaxed_by_dft": {"cubic_cell_side_angstrom": 14.721, "positions_angstrom": {"Ge": [[7.945, 2.742, 3.281], [9.183, 11.803, 8.401], [12.49, 13.928, 0.76], [12.727, 12.898, 9.176], [7.41, 3.262, 14.5], [9.446, 5.829, 12.627], [0.259, 2.442, 9.013], [6.399, 9.893, 5.239], [9.127, 0.004, 13.709], [12.796, 6.148, 11.223], [7.21, 3.375, 10.943], [3.805, 12.592, 3.881], [6.531, 10.659, 10.341], [11.935, 7.661, 6.141], [3.991, 7.494, 7.289], [3.6, 11.469, 12.506]], "Sb": [[9.906, 11.523, 0.199], [1.271, 5.147, 3.053], [8.185, 0.521, 5.856], [2.309, 7.99, 0.736], [6.547, 9.225, 13.842], [10.543, 4.31, 5.156], [13.144, 6.967, 0.074], [2.023, 14.192, 10.414]], "Se": [[4.19, 10.277, 10.514], [7.841, 10.267, 1.446], [13.513, 12.697, 6.946], [8.845, 0.534, 3.351], [7.344, 3.047, 5.543], [5.826, 2.835, 12.797], [11.378, 12.372, 2.201], [7.975, 14.639, 11.624], [1.373, 10.652, 12.907], [14.65, 12.561, 12.842], [11.421, 6.477, 9.333], [4.456, 0.019, 3.028], [4.645, 6.91, 9.556], [8.093, 5.528, 14.538], [12.645, 1.48, 1.514], [0.062, 13.462, 0.328], [12.755, 1.929, 9.646], [8.152, 5.534, 10.66], [4.275, 13.533, 7.153], [10.702, 8.222, 0.302], [12.07, 9.441, 4.637], [4.622, 7.015, 12.942], [4.038, 4.646, 9.621], [13.994, 11.138, 10.12], [11.351, 13.857, 13.342], [10.632, 0.585, 6.851], [7.505, 8.707, 9.35], [9.656, 9.63, 9.256], [8.798, 9.928, 5.562], [0.894, 9.363, 6.276], [7.495, 11.349, 12.34], [6.183, 8.054, 3.745], [13.541, 14.655, 10.597], [2.431, 7.812, 12.64], [4.69, 9.746, 6.91], [9.799, 6.643, 6.157], [1.611, 7.629, 7.644], [0.321, 5.507, 10.752], [2.147, 1.985, 0.521], [9.472, 4.49, 2.805], [12.495, 5.209, 3.672], [9.786, 8.197, 12.85], [9.551, 12.111, 6.047], [6.13, 2.989, 1.76], [13.453, 8.046, 12.479], [4.007, 13.781, 12.173], [12.034, 0.995, 4.963], [1.443, 5.516, 0.465], [12.713, 8.212, 8.339], [8.946, 1.778, 10.577], [2.362, 13.101, 5.777], [10.485, 13.239, 9.768], [4.949, 5.785, 5.952], [4.62, 10.816, 14.558], [13.691, 2.46, 5.735], [6.083, 12.073, 4.339], [13.644, 6.04, 5.562], [5.876, 3.326, 8.978], [3.143, 3.416, 3.645], [7.983, 13.32, 0.469], [4.971, 7.096, 0.581], [3.504, 0.545, 8.507], [14.265, 9.06, 0.965], [9.533, 2.188, 14.515], [0.277, 4.75, 8.545], [0.783, 1.382, 6.907], [11.529, 4.63, 12.59], [2.503, 7.44, 3.515], [0.242, 11.194, 3.668], [1.772, 2.071, 10.824], [6.932, 12.398, 8.747]], "Te": [[0.943, 11.879, 8.162], [3.651, 14.641, 0.602], [14.581, 8.551, 3.969], [2.359, 11.162, 2.257], [0.366, 1.706, 2.351], [8.435, 7.973, 2.461], [3.131, 3.979, 6.132]]}}, "run_times": ["melt and quench on a learned NEP in LAMMPS, and an anneal on PET-MAD-S 1.6, 6 runs (98 to 102 atoms): 723 to 1,792 s each on 4 vCPUs (AMD EPYC, Intel Xeon).", "r²SCAN+rVV10 relaxation in VASP, 6 runs (98 to 102 atoms): 607 to 1,290 s each on 16 vCPUs (AMD EPYC, Intel Xeon).", "r²SCAN response to a field in VASP, 4 runs (98 to 102 atoms): 1,127 to 2,483 s each on 16 vCPUs (AMD EPYC, Intel Xeon).", "r²SCAN+rVV10 force constants in VASP, 4 runs (98 to 102 atoms): 409 to 881 s each on 16 vCPUs (AMD EPYC, Intel Xeon).", "r²SCAN+rVV10 elastic constants in VASP, 6 runs (98 to 102 atoms): 781 to 1,538 s each on 16 vCPUs (AMD EPYC, Intel Xeon).", "HSE06 levels in VASP, 4 runs (98 to 102 atoms): 209 to 418 s each on 16 vCPUs (AMD EPYC, Intel Xeon).", "r²SCAN optical spectrum in VASP, 4 runs (98 to 102 atoms): 445 to 1,102 s each on 16 vCPUs (Intel Xeon)."]}